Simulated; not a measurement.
{"formula": "Ba2Ag3ZnSn4", "space_group": "P-4m2", "property": "Mössbauer parameters", "of": {"nucleus": "119Sn"}, "method": {"name": "r²SCAN", "program": "dft", "known_error": "In our tests its isomer shifts missed 27 measured ones by 0.12 mm/s on average, and its splittings were typically a quarter off, and too large for tin(II)."}, "notes": ["The parameters are for atoms at rest. Velocities are for the γ ray of 23.87 keV. The splitting has the sign of eQVzz, for the excited level's tabulated quadrupole moment Q of −132 mb (Stone, IAEA, INDC(NDS)-0833, 2021). A site's number counts its element's sites in the structure's order.", "The isomer shift is against CaSnO₃ or SnO₂, from the density at the nucleus by a straight line that is fitted to the measured shifts of 27 sites. How well it ranks similar crystals hasn't been tested.", "Spin–orbit coupling is left out, which can move the gradients at and beside Sn. In our tests it moved some heavy elements' by next to nothing, and Bi's in Bi₂Se₃ by over half."], "structure": {"cell": {"a": 4.758, "c": 11.708}, "sites": [["Ba", "2g", 0, 0.5, 0.2429], ["Ag", "1a", 0, 0, 0], ["Ag", "2g", 0, 0.5, 0.6363], ["Zn", "1b", 0.5, 0.5, 0], ["Sn", "1c", 0.5, 0.5, 0.5], ["Sn", "1d", 0, 0, 0.5], ["Sn", "2g", 0, 0.5, 0.8739]], "relaxed_in": "r²SCAN", "starting_structure": "a calculated one from the Alexandria database"}, "values": {"sites": {"Sn1": {"isomer_shift_mm_per_s": 2.26, "quadrupole_splitting_mm_per_s": 1.51, "Vzz_1e21_V_per_m2": -18.2, "asymmetry": 0, "Vzz_axis": "along c"}, "Sn2": {"isomer_shift_mm_per_s": 2.26, "quadrupole_splitting_mm_per_s": 1.36, "Vzz_1e21_V_per_m2": -16.4, "asymmetry": 0, "Vzz_axis": "along c"}, "Sn3": {"isomer_shift_mm_per_s": 1.95, "quadrupole_splitting_mm_per_s": -0.12, "Vzz_1e21_V_per_m2": 1.34, "asymmetry": 0.54, "Vzz_axis": "along c (towards a neighbouring Ag)"}}, "mean_isomer_shift_mm_per_s": 2.11}, "ground_state": {"method": "r²SCAN", "program": "dft", "energy_above_hull_meV_per_atom": 16, "magnetic_order": "none"}, "notes_on_the_results": {"notes": ["At Sn3, a coarser mesh of k-points changes the quadrupole splitting by 0.02 mm/s.", "By Löwdin's projections, Sn1's valence shell holds 1.56 s and 2.84 p electrons, of which the p orbital along the axis of Vzz holds 1.13 electrons, and the two across it 0.85 each on average; Sn2's valence shell holds 1.56 s and 2.83 p electrons, of which the p orbital along the axis of Vzz holds 1.11 electrons, and the two across it 0.86 each on average; Sn3's valence shell holds 1.52 s and 3.34 p electrons, of which the p orbital along the axis of Vzz holds 1.10 electrons, and the two across it 1.12 each on average. These counts move charge from anions to cations, so they compare only between sites with like neighbours, and to about 0.03 electron. In our tests such counts followed large changes of a gradient, but not always those of about 10%. In a few test crystals an s electron was worth about +3.6 mm/s of shift, and a p electron −0.4."]}, "run_times": {"this_property": ["r²SCAN single point with electric field gradients, 2 runs (10 atoms): 16 s (726 k-points) and 28 s (1,440 k-points) on 16 vCPUs (AMD EPYC).", "r²SCAN single point (10 atoms, 384 k-points): 61 s on 4 vCPUs (AMD EPYC).", "Together these used 16 vCPU-minutes."]}}